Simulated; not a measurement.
{"formula": "MnZrO3", "space_group": "R3c", "property": "phonon spectrum", "method": {"name": "harmonic phonons by finite displacements in r²SCAN+U", "program": "The DFT code for the forces and phonopy 4.13 for the interpolation, with our own scripts for the force constants and sums", "known_error": "In our tests of r²SCAN on magnetic insulators, mostly with a U, the highest optical frequency at Γ, without any longitudinal shift, was typically 1% from the measured one and at worst 35% (17 crystals), and the entropy, which lacks the spins' part, up to 22% too low (4)."}, "notes": ["The force constants are from frozen waves at 4 distinct wavevectors, on a superlattice that is at least 10 Å across.", "The LO–TO splitting is from Born charges and ε∞ found by perturbation theory with PBEsol+U, on the crystal as relaxed in PBEsol+U, with a U of 3.9 eV on Mn, so the longitudinal modes and the highest frequency are less sure than the rest.", "The sums over the modes are given whether or not the crystal survives to each temperature, and leave out anharmonicity, thermal expansion and the spins' part.", "An instability between the calculated wavevectors could be missed, as could a weak one to a uniform strain.", "The Debye temperature is that of a Debye spectrum with the same mean frequency, and can lie far from the usual one, which rests on the sound waves.", "The dispersion's lines are in the reciprocal axes of the conventional cell, and run from Γ up to the wave that doubles the primitive cell. A point with * is interpolated, which is least sure for the lowest branches, and can make a real mode imaginary. At ζ = 0 the longitudinal modes have their shift for that direction.", "Wavevectors q are in the reciprocal axes of the conventional cell.", "The remaining notes are on the crystal's structure and ground state.", "In our tests on oxides of divalent Mn or Ni, the gap in r²SCAN with a U was mostly too narrow, by up to 1.8 eV.", "r²SCAN+U can choose the wrong magnetic order, or give one to a crystal that really has none."], "values": {"has_imaginary_modes": false, "highest_frequency_cm-1": 735, "optical_frequencies_at_gamma_cm-1": [137, 171, 171, 174, 192, 192, 224, 224, 233, 247, 247, 284, 287, 287, 328, 328, 364, 405, 416, 416, 478, 492, 511, 511, 540, 540, 735], "frequencies_at_zone_boundary_cm-1": {"q = (0, 1/2, 1)": [94, 113, 118, 122, 137, 157, 162, 178, 198, 216, 229, 253, 256, 267, 287, 287, 321, 357, 365, 371, 401, 405, 429, 469, 483, 485, 536, 567, 692, 713], "q = (1/2, 0, 1/2)": [106, 106, 114, 114, 140, 140, 206, 206, 213, 213, 237, 237, 262, 262, 282, 282, 325, 325, 352, 352, 404, 404, 446, 446, 510, 510, 560, 560, 708, 708], "q = (0, 0, 3/2)": [117, 117, 117, 117, 135, 135, 209, 209, 223, 223, 223, 223, 270, 270, 270, 270, 344, 344, 382, 382, 382, 382, 473, 473, 521, 521, 521, 521, 712, 712]}, "dispersion_cm-1": {"(ζ, 0, 0)": {"ζ = 0": [0, 0, 0, 137, 171, 174, 176, 192, 196, 224, 233, 238, 247, 256, 284, 287, 288, 328, 364, 405, 408, 416, 460, 478, 492, 511, 540, 540, 686, 735], "ζ = 3/4*": [87, 105, 124, 132, 140, 161, 180, 188, 214, 215, 219, 248, 257, 279, 280, 291, 324, 341, 355, 372, 401, 403, 456, 458, 489, 523, 541, 546, 699, 716], "ζ = 3/2": [94, 113, 118, 122, 137, 157, 162, 178, 198, 216, 229, 253, 256, 267, 287, 287, 321, 357, 365, 371, 401, 405, 429, 469, 483, 485, 536, 567, 692, 713]}, "(ζ, ζ, 0)": {"ζ = 0": [0, 0, 0, 137, 171, 174, 176, 192, 196, 224, 233, 238, 247, 256, 284, 287, 288, 328, 364, 405, 408, 416, 460, 478, 492, 511, 540, 540, 686, 735], "ζ = 1/3*": [100, 106, 118, 128, 131, 147, 161, 186, 216, 222, 230, 244, 264, 272, 289, 303, 314, 342, 354, 360, 402, 408, 433, 436, 493, 499, 559, 565, 704, 706], "ζ = 1/2": [94, 113, 118, 122, 137, 157, 162, 178, 198, 216, 229, 253, 256, 267, 287, 287, 321, 357, 365, 371, 401, 405, 429, 469, 483, 485, 536, 567, 692, 713]}, "(0, 0, ζ)": {"ζ = 0": [0, 0, 0, 137, 171, 171, 177, 192, 192, 224, 224, 247, 247, 284, 287, 287, 328, 328, 364, 378, 405, 416, 416, 478, 511, 511, 540, 540, 681, 735], "ζ = 3/4*": [68, 68, 113, 135, 148, 148, 170, 208, 208, 231, 231, 253, 253, 258, 284, 284, 343, 343, 350, 359, 409, 409, 443, 479, 509, 509, 537, 537, 690, 730], "ζ = 3/2": [117, 117, 117, 117, 135, 135, 209, 209, 223, 223, 223, 223, 270, 270, 270, 270, 344, 344, 382, 382, 382, 382, 473, 473, 521, 521, 521, 521, 712, 712]}}, "density_of_states": {"bin_width_cm-1": 40, "percent_of_modes": [0, 1, 8, 10, 7, 12, 9, 9, 7, 5, 7, 5, 6, 5, 2, 0, 0, 6, 1]}, "mean_frequency_cm-1": 323, "mean_frequency_by_element_cm-1": {"Mn": 186, "Zr": 220, "O": 404}, "debye_temperature_of_the_mean_frequency_K": 620, "widest_gap_cm-1": 113, "branch_groups": [{"branches": 28, "range_cm-1": [0, 568], "kinetic_energy_percent": {"O": 58, "Mn": 21, "Zr": 21}}, {"branches": 2, "range_cm-1": [681, 735], "kinetic_energy_percent": {"O": 95}}], "zero_point_energy_meV_per_atom": 60.1, "vibrational_free_energy_meV_per_atom": {"50 K": 60, "100 K": 59, "200 K": 49, "298 K": 32, "600 K": -58, "1000 K": -233}, "vibrational_entropy_J_per_K_mol_atoms": {"50 K": 1.0, "100 K": 4.6, "200 K": 13.1, "298 K": 20.4, "600 K": 35.8, "1000 K": 48.0}, "isochoric_heat_capacity_J_per_K_mol_atoms": {"50 K": 2.6, "100 K": 8.3, "200 K": 16.3, "298 K": 20.0, "600 K": 23.5, "1000 K": 24.4}, "isochoric_specific_heat_at_298_K_J_per_g_K": 0.515, "mean_on_site_force_constant_N_per_m": {"Mn": 133, "Zr": 337, "O": 176}, "rms_displacement_along_one_axis_at_298_K_Å": {"Mn": 0.081, "Zr": 0.062, "O": 0.08}, "rms_displacement_along_one_axis_at_0_K_Å": {"Mn": 0.044, "Zr": 0.033, "O": 0.056}, "rms_displacement_by_axis_at_298_K_Å": {"Mn": {"c": 0.088, "perpendicular to c": 0.077}, "Zr": {"c": 0.063, "perpendicular to c": 0.061}, "O": {"c": 0.085, "perpendicular to c": 0.077}}}, "structure": {"cell": {"a": 5.41, "c": 14.456}, "sites": [["Mn", "6a", 0, 0, 0], ["Zr", "6a", 0, 0, 0.2165], ["O", "18b", 0.044, 0.3547, 0.2825]], "relaxed_in": "r²SCAN+U (U = 1.7 eV on Mn)", "starting_structure": "a calculated one from the Materials Project"}, "ground_state": {"method": "r²SCAN+U", "program": "dft", "energy_above_hull_meV_per_atom": 28, "magnetic_order": "antiferromagnetic"}, "notes_on_the_results": {"notes": ["The optical frequencies at Γ are without the shift of the longitudinal modes, which takes none above the highest.", "The zone's boundary is listed only where a wave doubles the cell. The softest mode there has 42% of its kinetic energy on Mn, 41% on Zr and 17% on O.", "The forces are those of its calculated antiferromagnetic order at 0 K."]}, "run_times": {"this_property": ["r²SCAN+U single point, 11 runs (10 atoms, 128 k-points, spin-polarised): 16 to 32 s each on 4 vCPUs (AMD EPYC), summing to 4.9 min.", "r²SCAN+U single point, 35 runs (20 atoms, 64 k-points, spin-polarised): 14 to 26 s each on 16 vCPUs, summing to 12 min.", "PBEsol+U single point, 2 runs (10 atoms, spin-polarised): 15 s (108 k-points) and 20 s (7×7×7 k-mesh) on 4 vCPUs.", "PBEsol+U relaxation (10 atoms, 108 k-points, spin-polarised, 6 steps): 10 s on 4 vCPUs (AMD EPYC 9R45).", "PBEsol+U single point with band energies, 3 runs (10 atoms, 7×7×7 k-mesh, spin-polarised): from 10 s (bands at 13 k-points) to 37 s (bands at 88 k-points) on 4 vCPUs, summing to 61 s.", "PBEsol+U DFPT permittivity and Born charges with their ground state (10 atoms, 108 k-points, 144-point k-mesh for the field's response in a reduced basis, 384-point k-mesh for the sum of the electric susceptibility, spin-polarised): 9.3 min on 4 vCPUs (Intel Xeon Platinum 8259CL).", "phonopy, phonon spectrum and thermal properties from given force constants (10 atoms): 4 s on 4 vCPUs (AMD EPYC).", "phonopy, phonon density of states from given force constants (10 atoms): 3 s on 4 vCPUs (AMD EPYC).", "phonopy, phonon dispersion from given force constants (10 atoms): 2 s on 4 vCPUs (AMD EPYC).", "Together these used 4.2 vCPU-hours."]}}